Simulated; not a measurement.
{"formula": "CsCaF3", "space_group": "Pm-3m", "property": "point defect", "of": {"defect": "La on Ca's site"}, "method": {"name": "HSE06 supercell at one k-point, with the atoms held where r²SCAN left them after a search in PBEsol, and corrected for its size", "program": "VASP 6.6.1, with our DFT code for the band gap and the permittivities, and pydefect 0.10.1 for the correction"}, "notes": ["VASP then ran HSE06 on four of the defect's structures and on the perfect cell, with the atoms held. Those are the states that were stable in r²SCAN or might become so, with any other spin that lay lowest in PBEsol but that neither of the two could hold, and the hybrid hasn't tested any other charge. The valence-band top is the perfect cell's highest level, moved by r²SCAN's step from its k-point to the true top, and the gap of 9.2 eV is HSE06's by our DFT code.", "Where La has a partly filled d or f shell, its levels are less sure, since its structures and spins come from semilocal functionals, and a hybrid too can misplace such a shell.", "Only the nearest neighbours are listed, so longer bonds may be left out.", "The remaining notes are on the crystal's structure and ground state.", "The gap of a halide in r²SCAN is typically 25 to 35% too narrow, by our tests."], "caution": "Some of these results are doubtful; see the notes after them.", "values": {"host_band_gap_eV": 9.24, "stable_charges": null, "transition_levels": [{"charges": "+1/0", "above_valence_band_eV": null, "below_conduction_band_eV": null}, {"charges": "0/-1", "above_valence_band_eV": null, "below_conduction_band_eV": null}]}, "structure": {"cell": {"a": 4.517}, "sites": [["Cs", "1a", 0, 0, 0], ["Ca", "1b", 0.5, 0.5, 0.5], ["F", "3c", 0, 0.5, 0.5]], "relaxed_in": "r²SCAN", "starting_structure": "a calculated one from the Materials Project"}, "ground_state": {"method": "r²SCAN", "program": "our DFT code", "energy_above_hull_meV_per_atom": 0, "magnetic_order": "none"}, "notes_on_the_results": {"notes": ["Charges from +1 to −3 were calculated, in a supercell of 50 atoms whose images lie 10.1 Å apart. There, at one mean-value k-point, away from Γ, VASP relaxed 21 defect structures with PBEsol, and then, with r²SCAN, the best at each charge that the defect held. A relaxation stops, often at its first step in the second functional, once it is predicted to gain under 4 meV more in the first or 8 meV in the second, and that gain is counted. One that runs out of steps may have up to 50 meV left. The size correction (after Kumagai and Oba) uses a static permittivity of 8.1.", "The study in r²SCAN has these doubts. At a charge of 0 the electron settles on La, whose empty 4f levels r²SCAN puts too low, so that charge's energy and levels aren't settled. Whether a charge more negative than 0 is stable isn't known, since that turns on an energy that this method can't give. The hybrid ran only on its structures, so a level beside a charge of 0 isn't settled here either.", "As the Fermi level rises through the gap, the defect's charge seems to go from +1 to 0, then −1. (+1/0) isn't settled, and came out 8.41 eV above the valence-band top and 0.83 eV below the conduction-band bottom. (0/−1) isn't settled, and came out 9.19 eV above the valence-band top and 0.05 eV below the conduction-band bottom.", "Counting from the valence-band top, the study from r²SCAN's energies, in the same gap, has (+1/0) at 8.30 eV; (0/−1) at 9.19 eV. Not all of that study's levels are settled.", "At a charge of +1, it has 6 F at 2.31 Å, where Ca had 6 F at 2.26 Å. At a charge of 0, with one unpaired electron and 59% of the atoms' spin on one La, it has 6 F at 2.33 to 2.43 Å, where Ca had 6 F at 2.26 Å, and one F atom has moved 0.9 Å off its site. At a charge of −1, it has 6 F at 2.36 to 2.49 Å, where Ca had 6 F at 2.26 Å, and one F atom has moved 1.0 Å off its site.", "HSE06 often makes so wide a gap too narrow, by a few tenths of an eV or, in the widest, by over 2 eV, so levels may lie further from one edge or both than is given, and one just inside the true gap may be missed."], "on_the_method": {"known_error": "Twenty donors' levels were 0.13 eV from measured ones on average, but the eight deeper than 0.1 eV were 0.3 off and the worst 1.2."}}, "run_times": {"this_property": ["Our DFT code, r²SCAN single point (5 atoms, 5×5×5 k-mesh): 4 s on 4 vCPUs (Intel Xeon).", "Our DFT code, HSE06 single point with band energies (5 atoms, 54 k-points, bands at 1 k-point): 6 s on 16 vCPUs (AMD EPYC).", "Our DFT code, r²SCAN single point with band energies (5 atoms, 256 k-points, bands at 4 k-points): 5 s on 4 vCPUs (Intel Xeon).", "Our DFT code, r²SCAN DFPT Γ-point phonons, permittivity and Born charges with their ground state (5 atoms, 5×5×5 k-mesh, further k-points of its own for the field's response): 15 s on 4 vCPUs (AMD EPYC).", "pydefect, finite-size charge corrections, 27 runs: 1 to 3 s each on 4 vCPUs, summing to 46 s.", "Its runs, timed or not, include those on the perfect crystal, and the semilocal search for the defect's structures."]}}